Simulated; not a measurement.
{"formula": "UH2Br2", "space_group": "C2/m", "property": "Bader charges", "method": {"name": "r²SCAN+rVV10, with Bader's analysis of the density", "program": "our DFT code", "known_error": "In our tests on over 100 crystals, our DFT code's and VASP's mean charges of an element differed by 0.01 e in the median, and by about 0.3 e at most, in perchlorates, where our DFT code's match a calculation with all the electrons."}, "notes": ["A Bader charge is not an oxidation state: in a salt it's usually smaller, and in an alloy it also counts how the atoms share the space.", "Our own script averages the atoms' charges, and gives any maximum of the density on a bond between two like atoms of a non-metal or metalloid to those atoms.", "The values leave out spin–orbit coupling.", "The remaining notes are on the crystal's structure and ground state.", "A partly filled 5f shell has several states in r²SCAN, and a calculation can end in one that is up to 0.1 eV per atom above the lowest, with another gap and another ranking of the magnetic orders. An order of the 5f electrons can distort a crystal far more here than it really does: in our tests it strained a cubic one by 3.5%.", "The ground state's moments on uranium are the spins alone, without the orbital moments that spin–orbit coupling brings. The real moments on uranium, and their order, may be quite different, or they may vanish.", "r²SCAN puts the filled 5f levels of uranium too high and the empty ones too low, so the real gap may be much wider than r²SCAN's, as it was by 1.5 to 2 eV in our tests of three dioxides.", "With spin–orbit coupling a gap in r²SCAN+rVV10 is usually too narrow, so it needn't be nearer the real one than the gap without.", "r²SCAN+rVV10 can choose the wrong magnetic order, or give one to a crystal that really has none."], "structure": {"cell": {"a": 6.469, "b": 3.699, "c": 7.838, "beta": 106.85}, "sites": [["U", "2a", 0, 0, 0], ["H", "4i", 0.3524, 0, 0.0577], ["Br", "4i", 0.2391, 0, 0.7121]], "relaxed_in": "r²SCAN+rVV10", "starting_structure": "a calculated one from the Alexandria database"}, "values": {"mean_charges_e": {"U": 2.07, "H": -0.5, "Br": -0.53}, "mean_basin_volumes_Å3": {"U": 17.8, "H": 5.2, "Br": 30.8}}, "ground_state": {"method": "r²SCAN+rVV10", "program": "our DFT code", "energy_above_hull_meV_per_atom": 43, "magnetic_order": "ferromagnetic", "kind_of_order_is_decided_in_this_method": false}, "notes_on_the_results": {"notes": ["The remaining notes are on the crystal's structure and ground state.", "The crystal's relaxation began in space group R-3m with 5 atoms in the primitive cell, and didn't keep that symmetry."]}, "run_times": {"this_property": ["Our DFT code, r²SCAN+rVV10 single point with Bader charges (5 atoms, 400 k-points, spin-polarised): 3.0 min on 4 vCPUs (Intel Xeon)."]}}